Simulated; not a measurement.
{"formula": "CsH2AsO4", "space_group": "Fdd2", "property": "Seebeck coefficient against doping and temperature", "of": {"carriers": "electrons"}, "method": {"name": "Boltzmann equation at a constant relaxation time, on r²SCAN's bands with spin–orbit coupling", "program": "The DFT code and BoltzTraP2 26.3.1", "known_error": "In our only tests with gaps over 1 eV in r²SCAN, on three oxides and TiCoSb, whose gaps reach 2.2 eV, it fell short of all 14 measured coefficients, typically by a third."}, "notes": ["BoltzTraP2 interpolated the bands from 92 k-points that symmetry leaves distinct, and misses further points near the edges by about 1 meV.", "Each mass is that of one parabolic band with as many electrons and the same conductivity or Seebeck coefficient.", "The values without an axis are for grains of all orientations side by side.", "While one sign of carrier conducts, the coefficient depends on how the relaxation time changes with energy, and not on its length. The second set of values has scattering in proportion to the density of states, which in doped crystals missed measurements by more, nearly always falling short, and sometimes had the wrong sign.", "The highest power factor is sought among the dopings of 10¹⁷ to 10²¹ per cm³ that give the coefficient the carriers' own sign, and leave the Fermi level within 0.5 eV of the gap.", "Doping only moves the Fermi level in the static crystal's bands, which is crude at 10²¹ per cm³. Phonon drag and polarons are left out, and whether the crystal can be so doped or so heated isn't calculated.", "The remaining notes are on the crystal's structure and ground state.", "The gap in r²SCAN is typically 20 to 30% too narrow, by our tests."], "caution": "Some of these results are doubtful; see the notes after them.", "values": {"net_doping_per_cm3": [1e+18, 1e+19, 1e+20, 1e+21], "seebeck_coefficient_microvolt_per_K": {"300 K": [-407, -216, -70, null], "600 K": [-498, -302, -127, null], "900 K": [-551, -354, -170, null]}, "seebeck_coefficient_with_scattering_by_density_of_states_microvolt_per_K": {"300 K": [-357, -172, -45, null], "600 K": [-448, -254, -89, null], "900 K": [-500, -304, -124, null]}, "seebeck_coefficient_by_axis_microvolt_per_K": {"a": {"300 K": [-407, -216, -70, null], "600 K": [-498, -302, -127, null], "900 K": [-552, -355, -170, null]}, "b": {"300 K": [-407, -216, -70, null], "600 K": [-498, -302, -127, null], "900 K": [-552, -355, -170, null]}, "c": {"300 K": [-407, -216, -70, null], "600 K": [-497, -301, -126, null], "900 K": [-550, -353, -169, null]}}, "conductivity_over_relaxation_time_1e18_per_ohm_m_s": {"300 K": [0.054, 0.54, 5.2, null], "600 K": [0.052, 0.52, 5.0, null], "900 K": [0.051, 0.51, 4.9, null]}, "conductivity_over_relaxation_time_by_axis_1e18_per_ohm_m_s": {"a": {"300 K": [0.057, 0.57, 5.4, null], "600 K": [0.055, 0.55, 5.3, null], "900 K": [0.053, 0.53, 5.2, null]}, "b": {"300 K": [0.057, 0.57, 5.4, null], "600 K": [0.055, 0.55, 5.3, null], "900 K": [0.054, 0.53, 5.2, null]}, "c": {"300 K": [0.048, 0.48, 4.6, null], "600 K": [0.047, 0.47, 4.5, null], "900 K": [0.045, 0.45, 4.3, null]}}, "fermi_level_above_the_conduction_band_bottom_eV": {"300 K": [-0.06, 0.01, 0.15, null], "600 K": [-0.17, -0.04, 0.13, null], "900 K": [-0.3, -0.12, 0.1, null]}, "conductivity_mass_in_electron_masses": {"300 K": [0.52, 0.52, 0.55, null], "600 K": [0.54, 0.54, 0.56, null], "900 K": [0.56, 0.56, 0.57, null]}, "seebeck_mass_in_electron_masses": {"300 K": [0.51, 0.51, 0.52, null], "600 K": [0.52, 0.52, 0.52, null], "900 K": [0.52, 0.52, 0.53, null]}, "highest_power_factor_over_relaxation_time_1e10_W_per_m_K2_s": {"300 K": 3.0, "600 K": 8.2, "900 K": 15}, "doping_at_that_power_factor_per_cm3": {"300 K": 3e+19, "600 K": 9e+19, "900 K": 2e+20}, "seebeck_coefficient_at_that_power_factor_microvolt_per_K": {"300 K": -130, "600 K": -134, "900 K": -138}, "gap_of_these_bands_eV": 4.87}, "structure": {"cell": {"a": 11.192, "b": 11.605, "c": 7.887}, "sites": [["Cs", "8a", 0, 0, 0], ["H", "16b", 0.0716, 0.2091, 0.634], ["As", "8a", 0, 0, 0.5195], ["O", "16b", 0.0269, 0.3812, 0.1305], ["O", "16b", 0.1191, 0.0266, 0.3842]], "relaxed_in": "r²SCAN", "starting_structure": "a measured one, of the deuterated compound, from the Crystallography Open Database"}, "ground_state": {"method": "r²SCAN", "program": "dft", "energy_above_hull_meV_per_atom": 0, "magnetic_order": "none"}, "notes_on_the_results": {"notes": ["The bands have a gap of 4.87 eV, against a gap of 4.87 eV without spin–orbit coupling.", "Within 0.3 eV of their bottom, the conduction bands have minima at Γ (one valley).", "A null Seebeck coefficient at one doping is where the Fermi level would lie over 0.5 eV beyond the gap, which wasn't calculated."]}, "run_times": {"this_property": ["r²SCAN+SOC single point with band energies, 3 runs (16 atoms, 32 k-points): from 21 s (bands at 25 k-points) to 29 s (bands at 49 k-points) on 16 vCPUs (AMD EPYC), summing to 73 s.", "BoltzTraP2, band interpolation and Boltzmann transport (16 atoms, 22 bands, 92 irreducible k-points): 11 s on 4 vCPUs (AMD EPYC).", "BoltzTraP2, band interpolation and search for valleys (16 atoms, 22 bands, 92 irreducible k-points): 4 s on 4 vCPUs (AMD EPYC).", "Together these used 20 vCPU-minutes."]}}